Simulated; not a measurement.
{"formula": "La10S19", "space_group": "P4_2/n", "property": "surface energy and band edges", "of": {"face": "(1 0 0)", "terminations": ["S, with half a plane of La2S2 at 0.16 Å and S at 0.48 Å beneath it as cut", "half a plane of La2S2, with S at 0.75 Å, La2S2 at 0.94 Å, S at 1.23 Å, S at 1.49 Å, La2S2 at 1.85 Å, S at 2.31 Å, La2S3 at 2.77 Å, S at 3.23 Å, La2S2 at 3.69 Å, S at 4.06 Å, S at 4.31 Å and La2S2 at 4.60 Å beneath it as cut"]}, "method": {"name": "r²SCAN on a slab", "program": "dft"}, "notes": ["The cut isn't flat, but goes round some atoms.", "The slab's two sides differ, so its energy and stress are their means, and any pair of numbers is in the order of the terminations.", "The slab is bare and stoichiometric. A learned potential (PET-OMat) chose its cut."], "caution": "Some of these results are doubtful; see the notes after them.", "values": {"mean_surface_energy_J_per_m2": null, "ionisation_energy_eV": null, "electron_affinity_eV": null}, "structure": {"origin_choice": 2, "cell": {"a": 9.164, "c": 16.39}, "sites": [["La", "4e", 0.75, 0.25, 0.113], ["La", "8g", 0.041, 0.1519, 0.3769], ["La", "8g", 0.0562, 0.1465, 0.8986], ["S", "2a", 0.25, 0.25, 0.25], ["S", "4e", 0.75, 0.25, 0.4329], ["S", "8g", 0.0299, 0.6998, 0.2511], ["S", "8g", 0.0485, 0.1509, 0.0754], ["S", "8g", 0.0537, 0.148, 0.5619], ["S", "8g", 0.0822, 0.6098, 0.75]], "relaxed_in": "r²SCAN", "starting_structure": "a calculated one from the Materials Project", "slab": {"atoms": 174, "thickness_A": 27.5, "surface_cell": {"a": 9.16, "b": 16.39, "gamma": 90.0}}}, "ground_state": {"method": "r²SCAN", "program": "dft", "energy_above_hull_meV_per_atom": 0, "magnetic_order": "none"}, "notes_on_the_results": {"notes": ["As cut, the slab has an electric field inside, from a polar cut or from charge that passes between its sides, and it wasn't relaxed. Another termination of this face needn't have one. Such a field tilts a slab's levels, and makes its energy depend on its thickness. So its figures are unreliable, and none is given as a value.", "The cut breaks 18.0 La–S (2.91 to 3.24 Å) bonds per nm², besides 0.7 La–La (4.03 Å) contacts, for the two new faces together.", "The remaining notes are on the crystal's structure and ground state.", "At its size, the gap in r²SCAN is typically 20 to 40% too narrow, by our tests, and can be under half the real one."], "on_the_method": {"known_error": "None applies, since it gives no value."}}, "run_times": {"this_property": ["The learned potential PET-OMat, first guess at the structure, which DFT may not use (58 atoms): 9 s on 4 vCPUs (AMD EPYC).", "The learned potential PET-OMat, screening and relaxations of candidate slabs, 4 runs: from 2.1 min (at most 128 atoms, 1 face) to 12 min (at most 200 atoms, 7 faces) on 16 vCPUs (AMD EPYC), summing to 25 min.", "r²SCAN relaxation in a fixed cell, 8 runs (cell with vacuum): from 56 s (58 atoms, 9 k-points, 4 steps) to 10 min (174 atoms, 6 k-points, 5 steps) on 16 vCPUs (Intel Xeon), summing to 37 min.", "r²SCAN single point, 18 runs: from 7 s (58 atoms, 4 k-points, cell with vacuum) to 15 min (174 atoms, 8 k-points, cell with vacuum) on 16 vCPUs, summing to 62 min.", "r²SCAN single point, 2 runs (174 atoms, 24 k-points, cell with vacuum): 20 to 25 min each on 32 vCPUs (Intel Xeon).", "r²SCAN single point with band energies, 6 runs: from 19 s (58 atoms, 18 k-points, bands at 1 k-point) to 16 min (174 atoms, 8 k-points, bands at 10 k-points, cell with vacuum) on 16 vCPUs (Intel Xeon), summing to 42 min.", "HSE06 single point (58 atoms, 4 k-points): 62 s on 32 vCPUs (Intel Xeon).", "HSE06 single point, 4 runs (cell with vacuum): from 2.9 min (58 atoms, 4 k-points) to 15 min (116 atoms, 2 k-points) on 16 vCPUs (Intel Xeon), summing to 38 min.", "Together these used 79 vCPU-hours.", "These runs were for 6 cuts of its faces together."]}}